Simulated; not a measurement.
{"formula": "Cs3Ag3As2", "space_group": "R-3m", "property": "effective masses", "method": {"name": "r²SCAN+rVV10 without spin–orbit coupling or phonons, as the bare bands' conductivity masses, averaged over each edge's carriers at 300 K", "program": "The DFT code and BoltzTraP2 26.3.1", "known_error": "In our tests against HSE06 with spin–orbit coupling, r²SCAN's mean masses were 8% off for the electrons of 12 semiconductors and 13% off for the holes of nine, which were mostly too light."}, "notes": ["A carrier's mass is the harmonic mean over directions.", "The distance to the next band is the least at one k-point, among the states within 0.1 eV of the edge.", "Coordinates of k are in the reciprocal axes of the conventional cell.", "The remaining notes are on the crystal's structure and ground state.", "The gap in r²SCAN+rVV10 is typically 20 to 30% too narrow, by our tests."], "values": {"electron_mass_mₑ": 0.43, "electron_masses_by_direction_mₑ": {"in the ab plane": 0.36, "along c": 0.7}, "electron_density_of_states_mass_mₑ": 0.44, "effective_density_of_conduction_states_at_300_K_per_cm3": 7.3e+18, "conduction_bottom_at": "zone-boundary point k = (0, 0, 1.5)", "distance_to_the_next_conduction_band_eV": 0.23, "hole_mass_mₑ": 1.3, "hole_masses_by_direction_mₑ": {"in the ab plane": 1.4, "along c": 1.1}, "hole_density_of_states_mass_mₑ": 4.2, "effective_density_of_valence_states_at_300_K_per_cm3": 2.2e+20, "valence_top_at": "near k = (0.15, 0.42, 1)", "distance_to_the_next_valence_band_eV": 0.07}, "structure": {"cell": {"a": 6.367, "c": 21.972}, "sites": [["Cs", "3a", 0, 0, 0], ["Cs", "6c", 0, 0, 0.4094], ["Ag", "9d", 0.5, 0, 0.5], ["As", "6c", 0, 0, 0.2463]], "relaxed_in": "r²SCAN+rVV10", "starting_structure": "a calculated one, made by putting other elements into a structure from the Materials Project or the Crystallography Open Database and relaxing it with the learned potential PET-OMat"}, "ground_state": {"method": "r²SCAN+rVV10", "program": "dft", "energy_above_hull_meV_per_atom": 0, "magnetic_order": "none"}, "run_times": {"this_property": ["r²SCAN+rVV10 single point with band energies, 3 runs (8 atoms, 50 k-points): from 10 s (bands at 33 k-points) to 18 s (bands at 32 k-points) on 4 vCPUs (Intel Xeon), summing to 42 s.", "r²SCAN+rVV10 single point with band energies, 4 runs (8 atoms, 50 k-points): from 8 s to 24 s (both of those: bands at 320 k-points) on 16 vCPUs, summing to 71 s.", "BoltzTraP2, band interpolation and Boltzmann transport (8 atoms, 7 bands, 493 irreducible k-points): 21 s on 4 vCPUs (AMD EPYC).", "Together these used 23 vCPU-minutes."]}}